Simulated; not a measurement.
{"title": "A matched pair for the selective deposition of HfO₂: Hf(NMe₂)₄, with Et₂S as the inhibitor, on Ru(0001) and on HfO₂", "precursor": "Hf(NMe₂)₄ [tetrakis(dimethylamido)hafnium]", "inhibitor": "Et₂S [diethyl sulfide]", "co-reactant": "H₂O [water]", "series": ["Selective deposition: Hf(NMe₂)₄ [tetrakis(dimethylamido)hafnium], after each inhibitor, on two surfaces. The first is bare Ru(0001), and the second is amorphous HfO₂ with 6.7 OH per nm²"], "method": "Plane-wave PAW DFT, on periodic slabs. Learned potentials quenched any glass and proposed the poses and paths, and r²SCAN+rVV10 refined the lowest, so it gives the structures, bond lengths and charges. The other functionals' energies are single points on those structures, with hybrids only where the slab has a gap. A lower pose or path may exist, and only a few sorts of first reaction were searched. On a layer those were up to three sorts at what is left of the surface, and one attack on the inhibitor.", "known_errors": "Such calculations failed our test of whether they predict a measured selectivity. A kinetic rule, which we fixed beforehand, turned their energies into a call of growth on one surface, on the other, or with no selectivity. It was right for 22 of 50 published cases (44%), where always saying “no selectivity” is right for 25. Of the 25 selective cases it got 6 and had 3 backwards, and it called 9 of the other 25 selective. Where all the functionals agreed it was right for 19 of 38. On 24 further cases it got 11, as does that same guess. This tests the slabs, the energies and that rule together, and says nothing of any one energy's accuracy. The simpler comparisons of rates that are given here weren't tested themselves, and neither they nor the methods' agreement should be read as a forecast of whether or where a film grows. Each surface is one small, ideal patch, which is taken to stay as it is. A rate is that of the most reactive site that was found, however scarce, so a face with few such sites can seem as reactive as one with many. Steps, grain boundaries, dirt, later reactions, the precursor's decomposition in the gas and the growth of nuclei are left out, so a ratio of first steps' rates isn't a film's selectivity. This method's transition states missed our check against measurements: r²SCAN+rVV10 put 18 of 19, mostly of small molecules on silicon and metals, lower against the gas than experiments do, and was off by 0.38 eV on average (76% of their mean size, or 3.7 decades in a rate at 250 °C), and rev-vdW-DF2 by 0.30 eV (59%). A second check judged r²SCAN+rVV10's mean errors by pass marks that we fixed beforehand. Its measurements are mostly of small molecules, and its desorptions mostly of weakly bound ones, near 200 K. The 55 free-energy barriers to desorption from metals were 22% off, mostly too high, which passes, but is no better than guessing one value for all (rev-vdW-DF2 was 30% off, mostly too low, and misses). Without Au and Ag r²SCAN+rVV10's error is 32%, which would miss. The 31 on bare oxides and graphite were 18% off, which passes (rev-vdW-DF2 was 29% off, and misses). The 20 prefactors of desorption were 1.5 decades off, mostly too high, which only just passes, but is no better than guessing one value for all. The 16 free-energy barriers to a first reaction on metals were 26% off, mostly too low, which misses (rev-vdW-DF2 was 26% off, mostly too low, and misses). The 14 free-energy barriers to a layer's decomposition on metals were 51% off, mostly too high, which misses, and is no better than guessing one value for all (rev-vdW-DF2 was 50% off, and misses). The worst was four times too high, in a perfect layer that left its fragments no free site, and 3 more layers gave no value. The 10 chances that a precursor reacts at a collision were 4.2 decades off, too high in 8, which misses, and is no better than guessing one value for all (rev-vdW-DF2 was 4.0 decades off, too high in 8, and misses). About half of those references are our estimates from the dose that saturates a face, whereas the calculation is for its best site. The 12 chances that H₂ or CH₄ reacts at a collision with a metal were 1.6 decades off, too high in 12, which passes (rev-vdW-DF2 was 1.0 decades off, too high in 10, and passes). The 43 full layers' densities were 27% off, which misses. On metals the outcome was right for 42 of 43 molecules that react on heating, and 18 of 27 that leave whole, which misses. Another 5 of its slowest cases hadn't ended. No rate was checked for a precursor of Mo, Ru or Hf, on a native oxide, or for any precursor on a layer.", "definitions": "Energies are electronic ones, in eV, with no zero-point term. A binding energy, a top and a reaction energy count from the surface and the molecule apart, and are negative where they lie lower. A reaction's top is its highest saddle, or what stands in for one, and its products may lie higher still. Its barrier is that top above the whole molecule's bound state, as it's given. No barrier was searched between that state and the gas or a path's start, so the desorption barrier is taken as the binding's size. A reaction's values are those of the site where its path was followed, and its product may lie lower at another. A table of the fastest reaction's rates takes each method's own fastest at each temperature. But on a layer each reaction's way in from the gas was followed too, and gives the top where it's the harder step. A layer's loss counts from the intact layer, with any co-reactant apart. It's that of one of the better-held molecules, so a weaker one may go sooner, and the last ones later. A method that has no value for it is given r²SCAN+rVV10's in the fates. Those and the uptakes are a freshly dosed layer's, before any co-reactant. A star marks what is bound to the surface, and ·H a molecule or ligand that has taken up a hydrogen.", "rates": {"about": "Rates are by transition-state theory, from each named method's energies on r²SCAN+rVV10's structures, with a value for each temperature. The spread is the range of the methods' logarithms. rev-vdW-DF2 and optB88-vdW are close kin, so their agreement shows little. Gases are ideal, with their translation, rigid rotation, symmetry number and spin. Calculated vibrations are r²SCAN+rVV10's harmonic ones, of the whole molecule and of the surface's light atoms that it engages. A small imaginary one counts as real, and any under 50 cm⁻¹ is raised to that. Estimated vibrations come from a rule of ours, which turns a gas's rigid motions into soft vibrations and is fitted to calculated ones, so their prefactors are only typical ones. On 919 calculated states, most of them outside that fit, it misses the free energy's thermal part by 12% on average (about 13-fold in a rate at 280 °C), and by far more with bulky ligands, so it's shifted to match a like calculated state where there is one. For a bulky precursor that is bonded or reacting on an insulator's layer, that shift instead comes from fits of ours to how tightly its structure is held, made on about 4,000 calculated states. With each face left out in turn, they miss those states' thermal part by 5% on average (about threefold in a rate at 250 °C). They're less sure in the most crowded states, and at a top that is no saddle. On a conductor's layer the same fits are used, and are less sure, since they were made on insulators. They're corrected there by half of their mean miss on the clean face, for that precursor or else for others. Every site is taken to cover 0.2 nm², to match the calculated one, to ignore its neighbours and to trap each molecule that strikes it while it's empty. Desorption follows from that by detailed balance. “At once” marks a constant over kT/h, about 10¹³ s⁻¹, where this theory fails and no spread is given. A reaction's rate is how fast an unreacted site is converted for good, if that were its only reaction. A product can fall back until its by-product leaves, or until a further step uses it up, which is assumed to take a second. Only the time that a site spends unreacted is counted, so a rate can exceed that step's. A layer's group that leaves as a molecule counts as lost only once it's in the gas. An H atom that splits off an arriving molecule on a metal is assumed not to return. The rate includes the wait for a molecule, so it can't exceed the collisions, and methods that all reach that limit may still differ on the barrier. Tunnelling, other conformers and a weakly bound molecule's free gliding are left out, so the spread isn't the whole error. These are single steps on an ideal face, and not rates of growth.", "celsius": [150, 250, 350], "pressures_Pa": {"precursor": 10, "inhibitor": 100, "co-reactant": 100}}, "surfaces": {"Ru(0001)": {"is": "bare Ru(0001)", "work_function_eV": {"r²SCAN+rVV10": 5.15}}, "HfO₂": {"is": "amorphous HfO₂ with 6.7 OH per nm²", "note": "This is one patch of 1.2 nm² of one glass, whose sites differ from each other and from other patches'.", "slab's_band_edges_from_the_vacuum_eV": {"r²SCAN+rVV10": {"highest_filled": -5.69, "lowest_empty": -1.4}, "HSE06-D3(BJ)": {"highest_filled": -6.39, "lowest_empty": -1.07}}}}, "precursor_on_the_clean_surfaces": {"Ru(0001)": {"cell": "1.01 nm², 64 atoms before the gas, 3×3 k-points and 510 eV", "doubts": ["Some of these results are doubtful; see the notes after them."], "whole_molecule": {"held_by": "3 bonds between its Hf and the face's Ru and 3 bonds between its N and the face's Ru", "shortest_distances_Å": {"its Hf to the face's Ru": 2.85, "its N to the face's Ru": 2.22}, "its_most_stretched_bond": "Hf–N, by 5%", "bader_charge_of_the_bound_molecule_e": 0.01, "binding_energy_eV": {"r²SCAN+rVV10": -4.0, "rev-vdW-DF2": -3.24, "optB88-vdW": -3.21, "spread": "0.79 eV (20%)"}, "vibrations": "calculated", "desorption": {"log10_rate_constant_per_second": {"r²SCAN+rVV10": [-23.9, -14.8, -8.6], "rev-vdW-DF2": [-14.8, -7.4, -2.5], "optB88-vdW": [-14.5, -7.2, -2.3], "spread": [9.4, 7.6, 6.3]}}}, "fastest_reaction_by_r²SCAN+rVV10_at_250_C": {"equation": "Hf(NMe₂)₄ → C₈H₂₃HfN₄* + H*, by C–H scission", "doubts": ["Some of these results are doubtful; see the notes after them."], "sort": "scission of one of its C–H bonds", "lengths_at_its_top_Å": {"C–H, parting": 1.52}, "bader_charge_of_the_gas's_atoms_at_its_end_e": -0.48, "barrier_eV": {"r²SCAN+rVV10": 0.43, "rev-vdW-DF2": 0.4, "optB88-vdW": 0.49, "spread": "0.09 eV (21%)"}, "reaction_energy_eV": {"r²SCAN+rVV10": -4.51, "rev-vdW-DF2": -3.7, "optB88-vdW": -3.55, "spread": "0.96 eV (21%)"}, "vibrations": "calculated", "notes_on_the_results": {"doubts": ["On its path the molecule comes near its periodic image, so the values include that contact."]}}, "log10_rate_of_the_fastest_reaction_per_site_per_second": {"r²SCAN+rVV10": [4.1, 4.1, 4.0], "rev-vdW-DF2": [4.1, 4.1, 4.0], "optB88-vdW": [4.1, 4.1, 4.0], "spread": [0.0, 0.0, 0.0]}, "other_reactions": [{"equation": "Hf(NMe₂)₄ → Hf(NMe₂)₃* + NMe₂*", "doubts": ["Some of these results are doubtful; see the notes after them."], "r²SCAN+rVV10": {"reaction_energy_eV": -3.94}, "notes_on_the_results": {"doubts": ["At 250 °C its product mostly falls back.", "On its path the molecule comes near its periodic image, so the values include that contact."]}}], "notes_on_the_results": {"doubts": ["The bound molecule comes within 2.8 Å of its periodic image, so its energy includes that contact."]}}, "HfO₂": {"cell": "1.19 nm², 105 atoms before the gas, 1×1 k-points and 540 eV", "doubts": ["Some of these results are doubtful; see the notes after them."], "whole_molecule": {"held_by": "1 bond between its Hf and the face's O, 1 bond between its N and the face's Hf and 1 hydrogen bond between its N and the face's H", "shortest_distances_Å": {"its Hf to the face's O": 2.13, "its N to the face's Hf": 2.33, "its N to the face's H": 1.88}, "its_most_stretched_bond": "Hf–N, by 11%", "bader_charge_of_the_bound_molecule_e": 0.07, "binding_energy_eV": {"r²SCAN+rVV10": -2.19, "rev-vdW-DF2": -1.83, "optB88-vdW": -2.14, "HSE06-D3(BJ)": -2.18, "ωB97M-V": -2.24, "spread": "0.41 eV (19%)"}, "vibrations": "calculated", "desorption": {"log10_rate_constant_per_second": {"r²SCAN+rVV10": [-2.5, 2.2, 5.5], "rev-vdW-DF2": [1.7, 5.7, 8.3], "optB88-vdW": [-1.9, 2.7, 5.9], "HSE06-D3(BJ)": [-2.4, 2.3, 5.5], "ωB97M-V": [-3.2, 1.7, 5.0], "spread": [4.9, 4.0, 3.3]}}}, "fastest_reaction_by_r²SCAN+rVV10_at_250_C": {"equation": "O–H* + Hf(NMe₂)₄ → O–Hf(NMe₂)₃* + HNMe₂", "doubts": ["Some of these results are doubtful; see the notes after them."], "sort": "exchange of its NMe₂ with the face's O–H", "lengths_at_its_top_Å": {"O–H, parting": 1.1, "H–N, forming": 1.5, "Hf–O, forming": 2.56}, "barrier_eV": {"r²SCAN+rVV10": 0.13, "rev-vdW-DF2": 0.16, "optB88-vdW": 0.12, "HSE06-D3(BJ)": 0.13, "ωB97M-V": 0.11, "spread": "0.05 eV (38%)"}, "desorption_barrier_of_the_by_product_eV": {"r²SCAN+rVV10": 1.08, "rev-vdW-DF2": 0.94, "optB88-vdW": 1.08, "HSE06-D3(BJ)": 0.92, "ωB97M-V": 1.17, "spread": "0.25 eV (23%)"}, "vibrations": "calculated and estimated", "notes_on_the_results": {"doubts": ["Another proposed path, which might be lower, came to nothing in DFT."]}}, "log10_rate_of_the_fastest_reaction_per_site_per_second": {"r²SCAN+rVV10": [4.1, 4.1, 4.0], "rev-vdW-DF2": [4.1, 4.1, 3.9], "optB88-vdW": [4.1, 4.1, 4.0], "HSE06-D3(BJ)": [4.1, 4.1, 4.0], "ωB97M-V": [4.1, 4.1, 4.0], "spread": [0.0, 0.0, 0.1]}, "other_reactions": [{"equation": "Hf(NMe₂)₄ → HfC₈H₂₄N₄(H)*, with what it took from the face in brackets", "no_result": "DFT followed it, but its top, its product or its rate was unsound, so its values are left out. As calculated it wasn't clearly faster than those that are given, though it might be."}, {"equation": "Hf(NMe₂)₄ → Hf(NMe₂)₃* + NMe₂*", "no_result": "DFT followed it, but its top, its product or its rate was unsound, so its values are left out. As calculated it wasn't clearly faster than those that are given, though it might be."}], "notes_on_the_results": {"doubts": ["The face has rearranged under the bound molecule, in that 1 of its Hf–O bonds parted. The binding includes that, and no barrier to it was searched for."]}}}, "inhibitor_on_the_clean_surfaces": {"Ru(0001)": {"cell": "1.01 nm², 64 atoms before the gas, 3×3 k-points and 510 eV", "whole_molecule": {"held_by": "2 bonds between its S and the face's Ru", "shortest_distances_Å": {"its S to the face's Ru": 2.31}, "bader_charge_of_the_bound_molecule_e": 0.04, "binding_energy_eV": {"r²SCAN+rVV10": -2.42, "rev-vdW-DF2": -2.12, "optB88-vdW": -2.05, "spread": "0.37 eV (15%)"}, "vibrations": "calculated", "desorption": {"log10_prefactor_per_second_at_250_C": 17.2, "log10_rate_constant_per_second": {"r²SCAN+rVV10": [-10.7, -5.4, -1.8], "rev-vdW-DF2": [-7.1, -2.4, 0.7], "optB88-vdW": [-6.3, -1.8, 1.2], "spread": [4.4, 3.6, 3.0]}}}, "fastest_reaction_by_r²SCAN+rVV10_at_250_C": {"equation": "Et₂S → C₄H₉S* + H*, by C–H scission", "doubts": ["Some of these results are doubtful; see the notes after them."], "sort": "scission of one of its C–H bonds", "lengths_at_its_top_Å": {"C–H, parting": 1.45}, "bader_charge_of_the_gas's_atoms_at_its_end_e": -0.49, "barrier_eV": {"r²SCAN+rVV10": 0.51, "rev-vdW-DF2": 0.52, "optB88-vdW": 0.63, "spread": "0.12 eV (24%)"}, "top_eV": {"r²SCAN+rVV10": -1.91, "rev-vdW-DF2": -1.6, "optB88-vdW": -1.43, "spread": "0.48 eV (25%)"}, "reaction_energy_eV": {"r²SCAN+rVV10": -2.79, "rev-vdW-DF2": -2.41, "optB88-vdW": -2.25, "spread": "0.54 eV (19%)"}, "vibrations": "calculated", "log10_prefactor_per_second_at_250_C": 12.9, "notes_on_the_results": {"doubts": ["By r²SCAN+rVV10 at 250 °C its H could return within a second, so its rate holds only if that H is carried off.", "Its reaction energy is that of a lower form of the product, to which no way was calculated."]}}, "log10_rate_of_the_fastest_reaction_per_site_per_second": {"r²SCAN+rVV10": [5.4, 5.4, 5.3], "rev-vdW-DF2": [5.4, 5.4, 5.3], "optB88-vdW": [5.4, 5.4, 5.3], "spread": [0.0, 0.0, 0.0]}, "other_reactions": [{"equation": "Et₂S → C₂H₅S* + C₂H₅*", "doubts": ["Some of these results are doubtful; see the notes after them."], "r²SCAN+rVV10": {"reaction_energy_eV": -3.11}, "notes_on_the_results": {"doubts": ["Another proposed path, which might be lower, came to nothing in DFT.", "A path with a saddle 1.14 eV lower was passed over, for its poorer product or its other stages."]}}]}, "HfO₂": {"cell": "1.19 nm², 105 atoms before the gas, 1×1 k-points and 540 eV", "whole_molecule": {"held_by": "1 bond between its S and the face's Hf", "shortest_distances_Å": {"its S to the face's Hf": 2.9}, "bader_charge_of_the_bound_molecule_e": 0.05, "binding_energy_eV": {"r²SCAN+rVV10": -1.21, "rev-vdW-DF2": -1.04, "optB88-vdW": -1.27, "HSE06-D3(BJ)": -1.37, "ωB97M-V": -1.28, "spread": "0.33 eV (27%)"}, "vibrations": "calculated", "desorption": {"log10_prefactor_per_second_at_250_C": 16.9, "log10_rate_constant_per_second": {"r²SCAN+rVV10": [3.9, 6.4, 8.0], "rev-vdW-DF2": [5.9, 8.0, 9.4], "optB88-vdW": [3.1, 5.7, 7.5], "HSE06-D3(BJ)": [1.9, 4.8, 6.7], "ωB97M-V": [2.9, 5.6, 7.4], "spread": [4.0, 3.2, 2.7]}}}, "reactions": "None was found, of the sorts that are searched."}}, "inhibitor_layers": {"Ru(0001)": {"form": "a layer of C₂H₅S and C₂H₅ from Et₂S, held by S–Ru bonds (Et₂S → C₂H₅S* + C₂H₅*)", "molecules_in_the_cell": 4, "molecules_per_nm2": 2.5, "height_Å": 5.0, "bonds_to_the_face_of_its_largest_fragment": {"S–Ru": {"for_each_molecule": 3.0, "mean_Å": 2.31}}, "share_of_the_face_hidden_from_above": 0.87, "widest_opening_from_above_Å": 1.4, "widest_opening_with_one_missing_Å": 4.5, "energy_of_adding_the_first_eV": {"r²SCAN+rVV10": -3.36, "rev-vdW-DF2": -2.95, "optB88-vdW": -2.78, "spread": "0.58 eV (17%)"}, "loss_by_heat": {"equation": "C₂H₅S* → C₂H₅* + S*", "doubts": ["Some of these results are doubtful; see the notes after them."], "top_eV": {"r²SCAN+rVV10": 0.63, "rev-vdW-DF2": 0.53, "optB88-vdW": 0.51, "spread": "0.12 eV (19%)"}, "reaction_energy_eV": {"r²SCAN+rVV10": -0.4, "rev-vdW-DF2": -0.35, "optB88-vdW": -0.33, "spread": "0.07 eV (18%)"}, "vibrations": "calculated and estimated", "log10_rate_of_crossing_its_top_per_molecule_per_second": {"r²SCAN+rVV10": [6.2, 7.5, 8.5], "rev-vdW-DF2": [7.3, 8.4, 9.2], "optB88-vdW": [7.6, 8.7, 9.4], "spread": [1.4, 1.2, 0.9]}, "notes_on_the_results": {"doubts": ["By r²SCAN+rVV10 at 250 °C its product mostly falls back, so its rate of crossing is an upper limit on its decomposing by this path.", "In C₂H₅S* → C₂H₅* + S* nothing was followed to the gas. Its products lie where the path ended, which may be far above their lowest places. So the molecule may decompose nearly as fast as it crosses that top.", "The layer is crowded, in that its weakest molecule gains 0.5 eV less than a lone one in r²SCAN+rVV10. Any one molecule's loss can relieve that, so a fast loss may only thin the layer."]}}, "loss_by_H₂O": {"equation": "C₂H₅S* + H₂O → C₂H₆S + OH*", "doubts": ["Some of these results are doubtful; see the notes after them."], "top_eV": {"r²SCAN+rVV10": 0.66, "rev-vdW-DF2": 0.7, "optB88-vdW": 0.59, "spread": "0.11 eV (17%)"}, "note": "In r²SCAN+rVV10 its top is crossed far faster than this, and the rate is set by the escape of what leaves.", "reaction_energy_with_the_by_product_adsorbed_eV": {"r²SCAN+rVV10": 0.57, "rev-vdW-DF2": 0.63, "optB88-vdW": 0.51, "spread": "0.12 eV (21%)"}, "reaction_energy_with_the_by_product_in_the_gas_eV": {"r²SCAN+rVV10": 1.91, "rev-vdW-DF2": 1.84, "optB88-vdW": 1.81, "spread": "0.10 eV (5%)"}, "vibrations": "calculated", "log10_rate_per_molecule_per_second": {"r²SCAN+rVV10": [-14.7, -10.6, -7.8], "rev-vdW-DF2": [-13.8, -9.9, -7.2], "optB88-vdW": [-13.5, -9.6, -7.0], "spread": [1.2, 1.0, 0.8]}, "notes_on_the_results": {"doubts": ["The layer is crowded, in that its weakest molecule gains 0.5 eV less than a lone one in r²SCAN+rVV10. Any one molecule's loss can relieve that, so a fast loss may only thin the layer."]}}}, "HfO₂": {"form": "a layer of whole Et₂S molecules (Et₂S → Et₂S*)", "molecules_in_the_cell": 3, "molecules_per_nm2": 2.5, "height_Å": 3.2, "bonds_to_the_face": {"S–Hf": {"for_each_molecule": 1.0, "mean_Å": 2.96}}, "share_of_the_face_hidden_from_above": 0.76, "widest_opening_from_above_Å": 3.6, "widest_opening_with_one_missing_Å": 5.6, "face's_protons_left_in_the_cell": {"O–H": 8}, "energy_of_adding_the_first_eV": {"r²SCAN+rVV10": -1.21, "rev-vdW-DF2": -1.03, "optB88-vdW": -1.27, "HSE06-D3(BJ)": -1.36, "ωB97M-V": -1.28, "spread": "0.33 eV (27%)"}, "notes_on_the_results": {"doubts": ["By r²SCAN+rVV10 this form wouldn't be taken up in 100 s at 100 Pa and then stay for a second, between 100 and 300 °C, so the layer may not form."]}}}, "precursor_on_a_full_layer": {"Ru(0001)": {"note": "These take the layer as given, though r²SCAN+rVV10 doesn't show it to stay at 150 or 250 or 350 °C.", "cell": "1.57 nm², with 160 atoms in the slab and its layer, 2×2 k-points and a cutoff of 510 eV", "whole_molecule": {"held_by": "no bond or hydrogen bond, going by distances", "shortest_distances_Å": {"its Hf to an inhibitor's H": 3.24}, "height_of_its_Hf_above_the_undisturbed_layer's_highest_heavy_atom_Å": 2.6, "bader_charge_of_the_bound_molecule_e": 0.01, "binding_energy_eV": {"r²SCAN+rVV10": -0.89, "rev-vdW-DF2": -0.74, "optB88-vdW": -1.06, "spread": "0.32 eV (36%)"}, "vibrations": "estimated", "desorption": {"log10_prefactor_per_second_at_250_C": 19.1, "log10_rate_constant_per_second": {"r²SCAN+rVV10": [9.8, 11.6, 12.8], "rev-vdW-DF2": [11.6, "at once", "at once"], "optB88-vdW": [7.8, 10.0, 11.4], "spread": [3.8, null, null]}}}, "fastest_reaction_by_r²SCAN+rVV10_at_250_C": {"equation": "Hf(NMe₂)₄ → C₈H₂₃HfN₄* + H*, by C–H scission", "doubts": ["Some of these results are doubtful; see the notes after them."], "sort": "scission of one of its C–H bonds", "lengths_at_its_top_Å": {"C–H, parting": 1.59}, "barrier_eV": {"r²SCAN+rVV10": 1.11, "rev-vdW-DF2": 1.27, "optB88-vdW": 1.3, "spread": "0.19 eV (17%)"}, "top_eV": {"r²SCAN+rVV10": 0.22, "rev-vdW-DF2": 0.53, "optB88-vdW": 0.23, "spread": "0.31 eV (141%)"}, "vibrations": "estimated", "log10_prefactor_per_second_at_250_C": 11.3, "notes_on_the_results": {"doubts": ["By r²SCAN+rVV10 at 250 °C its H could return within a second, so its rate holds only if that H is carried off.", "The search moved inhibitors by up to 2.6 Å across the face, and the energies include that. No barrier to those moves was calculated, so the layer may block more than this shows."]}}, "log10_rate_of_the_fastest_reaction_per_site_per_second": {"r²SCAN+rVV10": [-5.3, -5.0, -4.8], "rev-vdW-DF2": [-8.9, -8.0, -7.3], "optB88-vdW": [-5.4, -5.1, -4.9], "spread": [3.6, 3.0, 2.5]}, "other_reactions": [{"equation": "Hf(NMe₂)₄ → Hf(NMe₂)₃* + NMe₂*", "doubts": ["Some of these results are doubtful; see the notes after them."], "r²SCAN+rVV10": {"top_eV": 0.62}, "notes_on_the_results": {"doubts": ["At 250 °C its product mostly falls back.", "Its saddle wasn't followed down to the reactants and the products.", "Its product is a neutral HfC₈H₂₃N₃ with no bond to the face or the layer, which could desorb. That wasn't calculated, so its rate isn't that of anything's staying, and leaves out any escape before that product falls back.", "The search moved inhibitors by up to 2.8 Å across the face, and the energies include that. No barrier to those moves was calculated, so the layer may block more than this shows.", "Other bonds changed too, or an inhibitor was pushed up, and the energies include that."]}}]}, "HfO₂": "It wasn't calculated, since this layer isn't shown to stay at any of these temperatures, by any of the methods."}, "precursor_on_a_layer_with_one_molecule_missing": {"Ru(0001)": {"note": "These take the layer as given, though r²SCAN+rVV10 doesn't show it to stay at 150 or 250 or 350 °C.", "cell": "1.57 nm², with 145 atoms in the slab and its layer, 2×2 k-points and a cutoff of 510 eV", "whole_molecule": {"held_by": "no bond or hydrogen bond, going by distances", "shortest_distances_Å": {"its H to the face's Ru": 2.09}, "height_of_its_Hf_above_the_undisturbed_layer's_highest_heavy_atom_Å": 1.3, "bader_charge_of_the_bound_molecule_e": -0.01, "binding_energy_eV": {"r²SCAN+rVV10": -1.27, "rev-vdW-DF2": -1.02, "optB88-vdW": -1.36, "spread": "0.34 eV (27%)"}, "vibrations": "estimated", "desorption": {"log10_prefactor_per_second_at_250_C": 19.1, "log10_rate_constant_per_second": {"r²SCAN+rVV10": [5.3, 8.0, 9.8], "rev-vdW-DF2": [8.2, 10.3, 11.7], "optB88-vdW": [4.2, 7.1, 9.0], "spread": [4.0, 3.2, 2.7]}}}, "fastest_reaction_by_r²SCAN+rVV10_at_250_C": {"equation": "Hf(NMe₂)₄ → C₈H₂₃HfN₄* + H*, by C–H scission", "doubts": ["Its way in between the inhibitors wasn't followed all the way from the gas, and may have a higher point.", "Its product was made from a whole precursor that had reached the metal, by moving one H atom, and no path to that form was searched. Its top was started from the clean face's saddle, set where that product lies.", "Some of these results are doubtful; see the notes after them."], "sort": "scission of one of its C–H bonds", "lengths_at_its_top_Å": {"C–H, parting": 1.54}, "barrier_eV": {"r²SCAN+rVV10": 0.17, "rev-vdW-DF2": 0.6, "optB88-vdW": 0.87, "spread": "0.70 eV (412%)"}, "top_eV": {"r²SCAN+rVV10": -1.1, "rev-vdW-DF2": -0.42, "optB88-vdW": -0.49, "spread": "0.68 eV (62%)"}, "reaction_energy_eV": {"r²SCAN+rVV10": -2.01, "rev-vdW-DF2": -1.4, "optB88-vdW": -1.61, "spread": "0.61 eV (30%)"}, "vibrations": "estimated", "log10_prefactor_per_second_at_250_C": 6.9, "notes_on_the_results": {"doubts": ["By r²SCAN+rVV10 at 250 °C its H could return within a second, so its rate holds only if that H is carried off.", "Its saddle wasn't followed down to the reactants and the products.", "The search moved inhibitors by up to 4.1 Å across the face, and the energies include that. No barrier to those moves was calculated, so the layer may block more than this shows."]}}, "log10_rate_of_the_fastest_reaction_per_site_per_second": {"r²SCAN+rVV10": [4.1, 2.4, 0.7], "rev-vdW-DF2": [-3.1, -4.1, -4.8], "optB88-vdW": [-2.5, -3.4, -4.2], "spread": [7.2, 6.5, 5.5]}, "other_reactions": [{"equation": "Hf(NMe₂)₄ → Hf(NMe₂)₃* + NMe₂*", "doubts": ["Some of these results are doubtful; see the notes after them."], "r²SCAN+rVV10": {"top_eV": -0.83, "reaction_energy_eV": -1.19}, "notes_on_the_results": {"doubts": ["At 250 °C its product mostly falls back.", "The search moved inhibitors by up to 4.3 Å across the face, and the energies include that. No barrier to those moves was calculated, so the layer may block more than this shows."]}}, {"equation": "[C₂H₅S]* + Hf(NMe₂)₄ → NMe₂* + [C₂H₅S]Hf(NMe₂)₃, where the inhibitor's group is in square brackets", "doubts": ["Some of these results are doubtful; see the notes after them."], "r²SCAN+rVV10": {"reaction_energy_with_the_by_product_in_the_gas_eV": 1.13}, "notes_on_the_results": {"doubts": ["It rises to its products, with no saddle.", "The surface without what leaves was built afresh from the undisturbed layer, which gave a lower form than the search's own. No path to that form was searched.", "In the learned potential its products didn't keep the equation's bonds while they lay together on the surface, so only their energy apart is given."]}}]}, "HfO₂": "It wasn't calculated, since this layer isn't shown to stay at any of these temperatures, by any of the methods."}, "comparison": {"about": "These are calculated steps on ideal slabs, and no forecast of whether or where a film grows, even where the methods agree. A rule that we built on such steps called 22 of 50 published cases of selective deposition rightly (44%), where always saying “no selectivity” gets 25. What follows comes from the same states as the rates above. The precursor's uptake is how often an empty site gains it for at least a second. Where the bound molecule stays that long, every collision is assumed to count, less any that a calculated saddle before that state turns back. Otherwise it's the collisions times the chance of its likeliest reaction that leaves its central atom there. It has a range where a product can fall back or carry that atom off, or where the whole molecule, if it ignored its neighbours, would fill most sites but leaves within a second, as the further step that uses that state up takes a second or no time. Where r²SCAN+rVV10 has a by-product leave within that second, its calculated exit is the further step, and gives no range. By our own criterion the inhibitor stays where a lone molecule takes the layer's form within 100 s at 100 Pa, and then can't return to the gas within a second. A form that loses an H to a metal, or an acidic one to a bare metallic nitride's N or a metal's adsorbed O (whose hop to the metal is assumed), stays instead unless it's over 0.2 eV uphill in free energy, with that H adsorbed or gone as H₂ at 0.1 Pa, and always where we lack the H's energy. The layer is then taken to be complete, unless heat removes one of its molecules, or takes one over the top of a scission on a metal (other than a β hydrogen's), within a second, which may only thin it, and the precursor then has no rate. Nor has it where a form that wouldn't last crosses such a top, or loses one of two fragments other than H, sooner than it returns to the gas. Otherwise, where no form stays the surface is taken to be clean, though a few molecules may still break there, and where only another form does, whose layer wasn't calculated, the precursor has no rate. A layer is full by our own cut-off on what a further molecule gains, and a missing molecule's site is as it was before the inhibitor came. Further bonds, cross-links and reactions of a molecule's leftover ligands are left out, and only a few sorts of loss were searched. A form that has given off a by-product is assumed not to return, though on a hydroxylated oxide it might, by taking a neighbouring OH's proton.", "the_inhibitor's_fate": {"Ru(0001)": {"r²SCAN+rVV10": ["thins or decomposes", "thins or decomposes", "thins or decomposes"], "rev-vdW-DF2": ["thins or decomposes", "thins or decomposes", "thins or decomposes"], "optB88-vdW": ["thins or decomposes", "thins or decomposes", "thins or decomposes"]}, "HfO₂": {"r²SCAN+rVV10": ["doesn't stay", "doesn't stay", "doesn't stay"], "rev-vdW-DF2": ["doesn't stay", "doesn't stay", "doesn't stay"], "optB88-vdW": ["doesn't stay", "doesn't stay", "doesn't stay"], "HSE06-D3(BJ)": ["doesn't stay", "doesn't stay", "doesn't stay"], "ωB97M-V": ["doesn't stay", "doesn't stay", "doesn't stay"]}}, "log10_of_the_precursor's_uptake_on_Ru(0001)_over_that_on_HfO₂": {"without the inhibitor": {"r²SCAN+rVV10": [0.0, 0.0, 0.0], "rev-vdW-DF2": [0.0, 0.0, 0.2], "optB88-vdW": [0.0, 0.0, 0.0], "spread": [0.0, 0.0, 0.2]}}, "at_250_C": {"the inhibitor": "By r²SCAN+rVV10, on Ru(0001) the inhibitor thins or decomposes, and on HfO₂ it doesn't stay. On Ru(0001) heat breaks up a better-held molecule of the layer in very roughly 10^-8 s (C₂H₅S* → C₂H₅* + S*, -0.4 eV), though its fragments may rejoin. What that leaves can differ from the calculated gap. On Ru(0001) the layer's form comes from scission of its C–S bond, but a lone molecule mostly reacts by scission of one of its C–H bonds, from which no way to that form was calculated.", "without the inhibitor": "By r²SCAN+rVV10, on Ru(0001) the precursor binds by 4.0 eV and stays, and is assumed to be taken up at every collision, which is an upper limit, as any barrier on its way in is left out. On HfO₂ the precursor is taken up by reacting (O–H* + Hf(NMe₂)₄ → O–Hf(NMe₂)₃* + HNMe₂), at about 10^4 s⁻¹. Its calculated uptake is within tenfold on the two by all 3 methods. It's over 1 s⁻¹ on both by all 3 methods."}}, "run_times": {"about": "Measured hours of all the calculations that this pair draws on, most of which other records share. A card is a GPU.", "programs": ["dft", "dft", "PET-MAD-S 1.6.0", "dft-python", "simple-dftd3 1.7"], "r²SCAN+rVV10": {"core_hours": 2508.08}, "rev-vdW-DF2": {"core_hours": 270.81}, "optB88-vdW": {"core_hours": 287.05}, "HSE06-D3(BJ)": {"core_hours": 3.38, "card_hours": 0.1}, "ωB97M-V": {"core_hours": 9.41, "card_hours": 0.21}, "searches, and other runs": {"core_hours": 565.87, "card_hours": 0.25}}}